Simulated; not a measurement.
{"formula": "ScMgRh", "space_group": "I4mm", "property": "plasma frequency and Fermi velocity", "method": {"name": "r²SCAN", "program": "The DFT code and BoltzTraP2 26.3.1", "known_error": "In our tests on 28 metals, its plasma frequencies missed the measured ones by 13% in the median and were mostly too high, most of all in the magnets Fe and FeSn, at 1.7 and 2.6 times the measured."}, "notes": ["BoltzTraP2 interpolated the bands from 6022 irreducible k-points. The sums over the Fermi surface are at 300 K, without spin–orbit coupling. The plasma frequency is Drude's, unscreened. All electrons are taken to have one mean free path λ, which isn't calculated. Correlations that make electrons heavier are left out."], "values": {"plasma_frequency_eV": 1.78, "rms_fermi_velocity_1e5_m_per_s": 3.52, "resistivity_times_mean_free_path_1e-16_ohm_m2": 59.3, "lowest_plasma_frequency_eV": 1.6, "highest_plasma_frequency_eV": 2.1, "resistivity_times_mean_free_path_along_best_axis_1e-16_ohm_m2": 43.6, "resistivity_times_mean_free_path_along_worst_axis_1e-16_ohm_m2": 72.4}, "structure": {"cell": {"a": 3.211, "c": 10.728}, "sites": [["Sc", "2a", 0, 0, 0], ["Mg", "2a", 0, 0, 0.2805], ["Rh", "2a", 0, 0, 0.6339]], "relaxed_in": "r²SCAN", "starting_structure": "a calculated one from the Alexandria database"}, "ground_state": {"method": "r²SCAN", "program": "dft", "energy_above_hull_meV_per_atom": 100, "magnetic_order": "none"}, "notes_on_the_results": {"notes": ["The plasma frequency is 1.60 eV in the ab plane and 2.10 along c, with a root mean square of 1.78. On their own k-mesh, these sums have 0.18 states per eV and atom at the Fermi level.", "The resistivity times λ is 72.4 × 10⁻¹⁶ Ω m² in the ab plane and 43.6 along c, with a harmonic mean of 59.3."]}, "run_times": {"this_property": ["r²SCAN single point with band energies, 7 runs (3 atoms, 800 k-points): from 10 s (bands at 117 k-points) to 28 s (bands at 759 k-points) on 4 vCPUs (Intel Xeon), summing to 2.5 min.", "r²SCAN single point with band energies, 3 runs (3 atoms, 800 k-points): from 10 s (bands at 2,208 k-points) to 24 s (bands at 3,011 k-points) on 16 vCPUs, summing to 48 s.", "BoltzTraP2, band interpolation and Boltzmann transport, 4 runs (3 atoms): from 6 s (4 bands, 117 irreducible k-points) to 36 s (3 bands, 2,208 irreducible k-points) on 4 vCPUs (AMD EPYC), summing to 60 s.", "BoltzTraP2, band interpolation and Boltzmann transport (3 atoms, 4 bands, 6,022 irreducible k-points): 2.5 min on 32 vCPUs (Intel Xeon).", "Together these used 1.8 vCPU-hours."]}}